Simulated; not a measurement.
{"formula": "AgP4N7", "space_group": "Pmn2_1", "property": "spin–orbit splittings at the band edges", "method": {"name": "r²SCAN with spin–orbit coupling", "program": "dft", "known_error": "In our tests on 11 semiconductors with no atom heavier than tellurium, r²SCAN's split-off energies were typically 5% under the measured ones (in Carrier and Wei, arXiv:cond-mat/0403409), while its gaps are usually too narrow, and its spin splittings have had only one test against measurement (Sakano et al., arXiv:1205.3005)."}, "notes": ["The bands, and so the gap, were made self-consistent with spin–orbit coupling, with no atom moved.", "The remaining notes are on the crystal's structure and ground state.", "The gap in r²SCAN is typically 20 to 30% too narrow, by our tests."], "values": {"r²SCAN_gap_without_the_coupling_eV": 3.57, "r²SCAN_gap_with_the_coupling_eV": 3.55, "valence_top_at": "Γ", "conduction_bottom_at": "Γ", "valence_spin_splitting_meV": 0, "valence_spin_splitting_coefficient_α_eV_Å": "under 0.05", "conduction_spin_splitting_meV": 0, "conduction_spin_splitting_coefficient_α_eV_Å": "under 0.05"}, "structure": {"cell": {"a": 12.067, "b": 4.918, "c": 4.631}, "sites": [["Ag", "2a", 0, 0.1547, 0], ["P", "4b", 0.1181, 0.6698, 0.4258], ["P", "4b", 0.2484, 0.8224, 0.8999], ["N", "2a", 0, 0.7578, 0.31], ["N", "4b", 0.1335, 0.7461, 0.7592], ["N", "4b", 0.1448, 0.3593, 0.3454], ["N", "4b", 0.2171, 0.8707, 0.2564]], "relaxed_in": "r²SCAN", "starting_structure": "a calculated one from the Alexandria database"}, "ground_state": {"method": "r²SCAN", "program": "dft", "energy_above_hull_meV_per_atom": 36, "magnetic_order": "none"}, "notes_on_the_results": {"notes": ["Without the coupling, neither edge is a threefold level that lies clear of the other bands, so no split-off energy is given.", "Spins at the valence edge: the band's two branches lie within 1 meV of each other. Near Γ they have no splitting that is linear in k, or one with a coefficient under 0.05 eV Å. The fit gives about 0.041, which is too small to be resolved here.", "Spins at the conduction edge: the band's two branches lie within 1 meV of each other. Near Γ they have no splitting that is linear in k, or one with a coefficient under 0.05 eV Å. The fit gives about 0.007, which is too small to be resolved here."]}, "run_times": {"this_property": ["r²SCAN+SOC single point with band energies (24 atoms, 32 k-points, with a search for the band edges over many further k-points): 54 s on 16 vCPUs (AMD EPYC)."]}}